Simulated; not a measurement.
{"material": "amorphous Al₄₂Si₄₀Hf₁₈ oxide", "family": "amorphous high-κ oxides", "design": {"base": "Al", "second": "Hf", "second_percent": 18, "third": "Si", "third_percent": 40, "fourth": null, "fourth_percent": 0, "nitrogen": 0}, "nominal_atomic_percent": {"Al": 15.05, "Hf": 6.45, "O": 64.16, "Si": 14.34}, "method": "The learned potential PET-MAD-S 1.6 cooled 6 melts of about 100 atoms (starting temperature 3600 to 4500 K) at 79 to 99 K/ps, with its pressure corrected to DFT's, to 45% of their starting temperature, and then to 300 K in a few ps. r²SCAN+rVV10 then relaxed each glass's atoms and volume at 0 K. Springs kept the hot anions from pairing. So fast a quench leaves more disorder than a real glass has, and the composition may really crystallise or unmix. VASP then calculated the cells in r²SCAN+rVV10 at one k-point, without spin. A cell counts as relaxed if no force is over 0.15 eV/Å. A learned potential proposes how the ions follow a strain or a field, and directions in which it slides are pinned. That can leave one cell's modulus a fifth too high. The moduli are Voigt's averages, an upper bound. Neighbours are counted within 1.32 times the cation's usual distance to its three nearest anions, and their means are over the cations. The mean bond length averages each kind of bond's median. The formation energy is from the elements' crystals and molecules, whose runs had their own cutoff and k-meshes, with no correction. The electrons' responses are plain r²SCAN's. The spectrum is of independent electrons on a finer mesh, with the empty bands raised by HSE06's shift. Tauc's line is fitted where α is 30,000 to 200,000 per cm, and no gap is given where it ends well below the cells' lowest transitions. The index is at 633 nm, from ε∞ in a finite field, with that spectrum's dispersion.", "check_against_measurements": {"summary": "Against measurements on dense films and bulk glasses of oxides and oxynitrides, this method's mean error, and its root-mean-square error in a change, were: density 1% low and 5% (45 cases); Young's modulus 18% low and 21% (29 cases); index 1% high and 3% (34 cases); dielectric constant κ 3% low and 37% (76 cases); Tauc gap 13% low and 23% (31 cases, and 1 with no value). Over amorphous materials of all sorts, they were 1% high and 2% for 50 bond lengths, and 1% high and 13% for 53 coordination numbers. No formation energy or thermal conductivity was compared.", "properties": {"density": {"bar": "met", "least_change_taken_as_resolved": "12%"}, "Young's modulus": {"bar": "missed, with an error in a change of 21% (23% among films), against a bar of 11% and 64% for predicting no change", "least_change_taken_as_resolved": "26%"}, "refractive index": {"bar": "missed, with an error in a change of 4.1% among films, against a bar of 3.5% and 19% for predicting no change", "least_change_taken_as_resolved": "7%"}, "dielectric constant κ": {"bar": "missed, with an error in a change of 37% (45% among films), against a bar of 15% and 90% for predicting no change", "least_change_taken_as_resolved": "57%"}, "Tauc gap": {"bar": "missed, with an error in a change of 23%, against a bar of 9% and 39% for predicting no change", "least_change_taken_as_resolved": "26%"}, "mean bond length": {"bar": "missed, with an error in a change of 2.7% among films, against a bar of 2% and 22% for predicting no change", "least_change_taken_as_resolved": "4%"}, "mean coordination number": {"bar": "missed, with an error in a change of 13% (15% among films), against a bar of 10% and 69% for predicting no change", "least_change_taken_as_resolved": "17%"}}}, "density_g_per_cm3": {"mean": 3.954, "standard_error": 0.052, "cells": 6}, "youngs_modulus_gpa": {"mean": 107.518, "standard_error": 3.136, "cells": 6}, "refractive_index": {"mean": 1.673, "standard_error": 0.009, "cells": 4}, "static_dielectric_constant": {"mean": 7.459, "standard_error": 0.269, "cells": 4}, "tauc_gap_ev": {"mean": 6.151, "standard_error": 0.126, "cells": 4}, "mean_coordination": {"mean": 4.572, "standard_error": 0.033, "cells": 6}, "mean_bond_length_angstrom": {"mean": 1.816, "standard_error": 0.006, "cells": 6}, "formation_energy_ev_per_atom": {"mean": -3.177, "standard_error": 0.01, "cells": 6}, "reuss_lower_bound_on_youngs_modulus_gpa": 100.364, "neighbours": {"Al": {"O": {"number": 4.444, "median_distance_angstrom": 1.806}}, "Hf": {"O": {"number": 6.128, "median_distance_angstrom": 2.107}}, "O": {"Al": {"number": 1.039, "median_distance_angstrom": 1.806}, "Hf": {"number": 0.621, "median_distance_angstrom": 2.107}, "Si": {"number": 0.894, "median_distance_angstrom": 1.626}}, "Si": {"O": {"number": 4.0, "median_distance_angstrom": 1.626}}}, "spectrum": {"note": "Near and below the gap it includes the defect states that so fast a quench leaves.", "photon_energy_ev": [5.2, 5.7, 6.2, 6.7, 7.2, 7.7, 8.2, 8.7, 9.2], "epsilon_2": [0.0, 0.003, 0.033, 0.17, 0.524, 1.009, 1.467, 1.757, 1.881]}, "notes_on_the_results": {"remarks": ["HSE06's highest filled and lowest empty levels at Γ, which may be a defect's, lie 5.61, 5.45, 5.75, 6.09 eV apart in the cells. It puts the six levels on each side of the gap 1.20 eV further apart, on average, than r²SCAN does.", "Tauc's line is fitted to the cells' mean r²SCAN spectrum of independent electrons, raised by that much, where α is 30,000 to 200,000 cm⁻¹. α first reaches 10,000 cm⁻¹ at 6.35 eV and 100,000 cm⁻¹ at 7.25 eV.", "The cells' own indices are 1.661, 1.656, 1.697, 1.676, and those cells' mean density is 3.992 g/cm³."]}, "run_times": ["melt and quench on the learned potential PET-MAD-S 1.6 (with VASP's single points, to correct its pressure), 6 runs (98 to 103 atoms): 5,504 to 9,118 s each on 4 vCPUs (AMD EPYC, Intel Xeon).", "r²SCAN+rVV10 relaxation in VASP, 6 runs (98 to 103 atoms): 236 to 571 s each on 16 vCPUs (AMD EPYC, Intel Xeon).", "r²SCAN response to a field in VASP, 4 runs (98 to 103 atoms): 658 to 3,553 s each on 16 vCPUs (AMD EPYC, Intel Xeon).", "r²SCAN+rVV10 force constants in VASP, 4 runs (98 to 103 atoms): 402 to 688 s each on 16 vCPUs (AMD EPYC).", "r²SCAN+rVV10 elastic constants in VASP, 6 runs (98 to 103 atoms): 611 to 1,665 s each on 16 vCPUs (AMD EPYC, Intel Xeon).", "HSE06 levels in VASP, 4 runs (98 to 103 atoms): 137 to 180 s each on 16 vCPUs (AMD EPYC, Intel Xeon).", "r²SCAN optical spectrum in VASP, 4 runs (98 to 103 atoms): 366 to 542 s each on 16 vCPUs (AMD EPYC, Intel Xeon)."]}